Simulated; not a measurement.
{"formula": "Hf2Mn", "space_group": "C2/m", "property": "altermagnetism and spin splitting", "method": {"name": "r²SCAN", "program": "dft", "known_error": "Its classing of a given order agreed with a second analysis for all 137 antiferromagnets in our tests, so it is as sure as the calculated order and structure."}, "notes": ["These values belong to the calculated collinear order, which may well not be the real one, and another order would have others.", "The values leave out spin–orbit coupling.", "The remaining notes are on the crystal's structure and ground state.", "r²SCAN can give a metal moments that are too large, or that the real one lacks, and can choose the wrong order.", "r²SCAN's large moments on Mn made several metals' volumes over 5% too large in our tests."], "caution": "The crystal's structure or ground state is in some doubt; see the notes after the results.", "values": {"is_altermagnet": false, "largest_spin_moment_within_a_sphere_μB": 3.53}, "structure": {"cell": {"a": 10.997, "b": 3.146, "c": 8.055, "beta": 121.68}, "sites": [["Hf", "4i", 0.0965, 0, 0.3531], ["Hf", "4i", 0.3538, 0, 0.9555], ["Mn", "4i", 0.3686, 0, 0.3332]], "relaxed_in": "r²SCAN", "starting_structure": "a guess, made by putting other elements into a known structure and scaling its cell"}, "ground_state": {"method": "r²SCAN", "program": "dft", "energy_above_hull_meV_per_atom": 86, "magnetic_order": "antiferromagnetic"}, "notes_on_the_results": {"notes": ["In the calculated order, spins are parallel out to 4.16 Å, and opposed in all of the Mn–Mn pairs at 4.84 Å and in all at 4.88 Å. The real crystal's pattern can be another.", "It isn't an altermagnet, since a translation takes one spin's atoms to the other's, which makes the two spins' bands the same at every k-point. None of the orders that were searched is one.", "The remaining notes are on the crystal's structure and ground state.", "Another structure of this formula, one from the Materials Project in space group Fd-3m, lies 48 meV per atom below the crystal."]}}